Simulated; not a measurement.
{"series": "Interstitial N at the dislocations of 3C-SiC", "what_changes": "the dislocation", "about": "These values are gathered from the members' own records, and the series may have further members that aren't given here. A pair of members is compared in the methods that have both. The methods disagree on it if two put it in opposite orders, each by more than any stated margin, and it's otherwise too close to tell if one is within that margin. Signs are counted likewise. A percentage is null where the mean size is within the margin. Agreement between methods doesn't show that they're right.", "quantities": [{"quantity": "the binding energy at the best place found, with the Fermi level at mid-gap unless a note says otherwise, in eV (positive for attraction)", "methods_and_checks": ["Plane-wave PAW DFT, on periodic arrays of dislocations 1 to 4 nm apart. r²SCAN relaxed the structures, and the other methods are single points. This kind of calculation missed its small check against measurements. In Si, r²SCAN binds neutral O 44% and neutral B 90% more strongly than measured, and neutral Au 53% more weakly, though measurements average over sites. A weaker check of sites, mostly against images of nitride alloys, passed with 9 of 10: in eight cases in GaN, AlN and diamond (four from one experiment) r²SCAN puts the solute on the observed side of the core, as its size alone would, and in GaN it picks the dislocation that gathers more Al, but not the one that gathers more Mg. Binding energies in other hosts, and the charge levels, are unchecked."], "members": [{"member": "90° Shockley partial (C core; double period)", "note": "Its charge is 0 at the core and +1 in the perfect crystal.", "r²SCAN": 4.55, "HSE06": 4.41, "dielectric-dependent r²SCAN hybrid": 4.61}, {"member": "90° Shockley partial (Si core; double period)", "note": "Its charge is +1 at the core and +1 in the perfect crystal.", "r²SCAN": 4.05, "HSE06": 4.07, "dielectric-dependent r²SCAN hybrid": 4.11}, {"member": "30° Shockley partial (C core)", "note": "Its charge is +1 at the core and +1 in the perfect crystal. Its record lists doubts.", "r²SCAN": 4.32, "HSE06": 4.0, "dielectric-dependent r²SCAN hybrid": 4.29}, {"member": "30° Shockley partial (Si core)", "note": "Its charge is +1 at the core and +1 in the perfect crystal.", "r²SCAN": 2.93, "HSE06": 2.98, "dielectric-dependent r²SCAN hybrid": 3.02}, {"member": "Lomer edge dislocation (Si core)", "note": "Its charge is +2 at the core and +1 in the perfect crystal. Its record lists doubts.", "r²SCAN": 4.26, "HSE06": 4.32, "dielectric-dependent r²SCAN hybrid": 4.41}, {"member": "perfect screw dislocation (glide set)", "note": "Its charge is 0 at the core and +1 in the perfect crystal.", "r²SCAN": 5.02, "HSE06": 4.76, "dielectric-dependent r²SCAN hybrid": 5.02}], "agreement": {"margin": 0.03, "all methods": {"on_each_member's_sign": {"agree": 6, "disagree": 0}, "on_each_pair's_order": {"agree": 13, "disagree": 2}}, "HSE06 against r²SCAN": {"on_each_member's_sign": {"agree": 6, "disagree": 0}, "on_each_pair's_order": {"agree": 13, "disagree": 2}, "mean_difference": -0.0983, "mean_absolute_difference_as_percent_of_the_mean_size": 3.4, "mean_absolute_difference_in_changes_between_members_as_percent_of_their_mean_size": 24.9}, "dielectric-dependent r²SCAN hybrid against r²SCAN": {"on_each_member's_sign": {"agree": 6, "disagree": 0}, "on_each_pair's_order": {"agree": 14, "disagree": 1}, "mean_difference": 0.055, "mean_absolute_difference_as_percent_of_the_mean_size": 1.6, "mean_absolute_difference_in_changes_between_members_as_percent_of_their_mean_size": 9.7}}}]}